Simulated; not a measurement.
{"formula": "Zr2FeCu", "space_group": "Fm-3m", "property": "orbital make-up of the electronic states", "method": {"name": "r²SCAN, with Löwdin's projections of the states", "program": "our DFT code", "known_error": "In our tests on 61 crystals, our DFT code and VASP agreed within 0.05 eV on a centre and 1 point on a share nine times in ten, but another choice of orbitals often changes a share by 10 to 60% of itself, and typically moves a centre by 0.1 eV, or by 0.3 for an early metal's d and 0.7 for a metal's p."}, "notes": ["Our DFT code projects the states on free atoms' orbitals, made orthogonal by Löwdin's method, and our own script averages over energy, so counts and shares are approximate.", "A shell's centre is the mean energy of the middle 80% of its filled states, over all its element's atoms, and its marks are the means around their 10% and 90% points. Its count includes its share of the bonds, so a formally empty shell has one too.", "Energies are from the Fermi level, and states are counted down to −12 eV, or −17 for Zr 4d. A shell may have gaps between its marks, so its centre is a mean and needn't be a level. Weight in a distant band can pull a mark far out, and the centre too.", "Densities of states are of both spins, and are converged to about 5%, except beside narrow peaks and in dips. Those at the Fermi level are averaged over about 0.1 eV, so beside a steep edge they take in its tail.", "The rest of the states lies in shells that aren't named, such as most elements' outer s, or in no orbital, as between the atoms. Most metals' empty p shells aren't projected on, so their neighbours' counts and shares take in part of that weight.", "The remaining notes are on the crystal's structure and ground state.", "r²SCAN puts the magnetic metals Cr, Fe and Co too low in energy beside many of their compounds, so one that has been made can seem unstable, most of all where that element is among its competing phases.", "r²SCAN can give a metal moments that are too large, or that the real one lacks, and can choose the wrong order."], "values": {"filled_shells": {"Zr 4d": {"electrons_per_atom": 3.2, "centre_eV": -2.07, "lower_mark_eV": -4.2, "upper_mark_eV": -0.4}, "Fe 3d": {"electrons_per_atom": 6.9, "centre_eV": -1.7, "lower_mark_eV": -3.0, "upper_mark_eV": -0.6}, "Cu 3d": {"electrons_per_atom": 9.6, "centre_eV": -3.44, "lower_mark_eV": -3.9, "upper_mark_eV": -2.3}}, "states_at_the_fermi_level_per_eV_per_atom": 0.74, "mean_states_per_eV_per_atom_in_ranges_from_the_fermi_level": {"−1.5 to 0 eV": 1.05, "−0.3 to 0 eV": 0.8, "0 to 0.3 eV": 0.7, "0 to 1.5 eV": 0.75}, "shares_at_the_fermi_level_percent": {"Zr 4d": 52, "Fe 3d": 20, "Cu 3d": 6, "the rest": 22}, "states_at_the_fermi_level_per_eV_per_atom_of_its_element": {"Zr 4d": 0.76, "Fe 3d": 0.6, "Cu 3d": 0.16}}, "structure": {"cell": {"a": 6.472}, "sites": [["Zr", "8c", 0.25, 0.25, 0.25], ["Fe", "4a", 0, 0, 0], ["Cu", "4b", 0.5, 0.5, 0.5]], "relaxed_in": "r²SCAN", "starting_structure": "a calculated one from the Alexandria database"}, "ground_state": {"method": "r²SCAN", "program": "our DFT code", "energy_above_hull_meV_per_atom": 89, "magnetic_order": "ferrimagnetic"}, "notes_on_the_results": {"notes": ["Within 1.5 eV of the Fermi level the density of states, per eV and atom and averaged over about 0.1 eV, is highest (1.50) at −1.10 eV. It stays above half of that from −1.28 to −0.03 eV. Within 1.5 eV of the Fermi level it is lowest (0.58) at +1.40 eV."]}, "run_times": {"this_property": ["Our DFT code, r²SCAN single point with density of states (4 atoms, 10×10×10 k-mesh, 18×18×18 k-mesh for the density of states, spin-polarised): 64 s on 4 vCPUs (Intel Xeon)."]}}